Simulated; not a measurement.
{"formula": "KCoFe(PO4)2", "space_group": "P2_1/c", "property": "orbital make-up of the electronic states", "method": {"name": "r²SCAN+U (U = 2.3 eV on Co and 2.5 eV on Fe), with Löwdin's projections of the states", "program": "our DFT code", "known_error": "In our tests on eleven compounds of Cr to Ni, VASP's U, which acts on other orbitals than our DFT code's, gave the d states 1 to 9 points more of the valence edge, in one made the lowest empty state another band's, and moved the d states' centre up by up to 0.4 eV and the anion's p down by up to 0.6 in the five where those were compared, while another choice of orbitals often changes a share by 10 to 60% of itself."}, "notes": ["Our DFT code projects the states on free atoms' orbitals, made orthogonal by Löwdin's method, and our own script averages over energy, so counts and shares are approximate.", "A shell's centre is the mean energy of the middle 80% of its filled states, over all its element's atoms, and its marks are the means around their 10% and 90% points. Its count includes its share of the bonds, so a formally empty shell has one too.", "What a shell has below the lowest energy that is counted, as in the 2s bands of N, O and F, is left out, so its count can be short.", "Energies are from the valence-band top, and states are counted down to −12 eV, or −17 for K 3p. A shell may have gaps between its marks, so its centre is a mean and needn't be a level. Weight in a distant band can pull a mark far out, and the centre too.", "The U lowers the filled states of the shell that it acts on and raises the empty ones, so these figures depend on its size.", "The shares of the highest filled and the lowest empty state are means over any states that are degenerate with them. Those within 0.3 eV can differ, since a flatter band nearby can outweigh that state.", "The rest of the states lies in shells that aren't named, such as most elements' outer s, or in no orbital, as between the atoms. Most metals' empty p shells aren't projected on, so their neighbours' counts and shares take in part of that weight.", "The remaining notes are on the crystal's structure and ground state.", "In our tests on oxides, the gap in r²SCAN with a U missed measured ones by 0.5 eV on average, and was about as often too wide as too narrow.", "r²SCAN+U can choose the wrong magnetic order, or give one to a crystal that really has none."], "caution": "The crystal's structure or ground state is in some doubt; see the notes after the results.", "structure": {"cell": {"a": 5.172, "b": 14.474, "c": 9.308, "beta": 104.92}, "sites": [["K", "4e", 0.1721, 0.1754, 0.3182], ["Co", "4e", 0.2481, 0.0485, 0.9675], ["Fe", "4e", 0.2266, 0.6284, 0.8826], ["P", "4e", 0.2545, 0.6729, 0.5388], ["P", "4e", 0.3082, 0.0071, 0.6773], ["O", "4e", 0.06, 0.0482, 0.7224], ["O", "4e", 0.0894, 0.5862, 0.471], ["O", "4e", 0.1149, 0.7442, 0.9454], ["O", "4e", 0.2241, 0.5803, 0.0853], ["O", "4e", 0.2306, 0.6896, 0.6975], ["O", "4e", 0.4152, 0.0799, 0.5866], ["O", "4e", 0.4529, 0.167, 0.9653], ["O", "4e", 0.4933, 0.0142, 0.1742]], "relaxed_in": "r²SCAN+U (U = 2.3 eV on Co and 2.5 eV on Fe)", "starting_structure": "a calculated one from the Materials Project"}, "values": {"filled_shells": {"K 3p": {"electrons_per_atom": 6.0, "centre_eV": -11.76, "lower_mark_eV": -11.8, "upper_mark_eV": -11.7}, "Co 3d": {"electrons_per_atom": 7.2, "centre_eV": -2.47, "lower_mark_eV": -5.3, "upper_mark_eV": -0.3}, "Fe 3d": {"electrons_per_atom": 5.6, "centre_eV": -6.23, "lower_mark_eV": -8.2, "upper_mark_eV": -2.4}, "P 3p": {"electrons_per_atom": 1.0, "centre_eV": -5.68, "lower_mark_eV": -7.3, "upper_mark_eV": -2.9}, "O 2p": {"electrons_per_atom": 5.1, "centre_eV": -3.49, "lower_mark_eV": -7.2, "upper_mark_eV": -1.1}}, "shares_within_0.3_eV_of_the_valence_band_top_percent": {"Co 3d": 69, "O 2p": 29, "the rest": 1}, "shares_within_0.3_eV_of_the_conduction_band_bottom_percent": {"Fe 3d": 88, "O 2p": 9, "P 3p": 1, "the rest": 2}, "shares_of_the_highest_filled_state_percent": {"Co 3d": 66, "O 2p": 32, "the rest": 1}, "shares_of_the_lowest_empty_state_percent": {"Fe 3d": 91, "O 2p": 6, "P 3p": 1, "the rest": 2}, "other_spins_edge_below_the_valence_band_top_eV": 0.31, "other_spins_edge_above_the_conduction_band_bottom_eV": 1.38, "top_and_bottom_have_opposite_spins": true}, "ground_state": {"method": "r²SCAN+U", "program": "our DFT code", "energy_above_hull_meV_per_atom": 0, "magnetic_order": "ferrimagnetic", "kind_of_order_is_decided_in_this_method": false}, "notes_on_the_results": {"notes": ["The highest energy at which K 3p holds most of the states is −11.69 eV, and the next band begins 2.20 eV above that.", "The remaining notes are on the crystal's structure and ground state.", "The magnetic order is undecided, since the lowest states are too close to rank with confidence.", "The gap depends on the order: in r²SCAN+U and on the same k-points, another state, with opposed spins and no net moment, has a gap that is 0.16 eV wider.", "The electrons with a U may settle in several states, and this is the lowest that a search found in this cell."]}, "run_times": {"this_property": ["Our DFT code, r²SCAN+U single point with density of states (52 atoms, 45 k-points, 308-point k-mesh for the density of states, spin-polarised): 9.4 min on 16 vCPUs (AMD EPYC)."]}}